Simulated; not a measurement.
{"formula": "DyBi2O4I", "space_group": "P4/mmm", "property": "Seebeck coefficient against doping and temperature", "of": {"carriers": "electrons"}, "method": {"name": "Boltzmann equation at a constant relaxation time, on HSE06's bands without spin–orbit coupling, as our own script fitted them to its levels and r²SCAN's", "program": "Our DFT code and BoltzTraP2 26.3.1", "known_error": "In our only tests with gaps over 1 eV in r²SCAN, on three oxides and TiCoSb, whose gaps reach 2.2 eV, it fell short of all 14 measured coefficients, typically by a third. Those tests were with spin–orbit coupling."}, "notes": ["BoltzTraP2 interpolated the bands from 252 k-points that symmetry leaves distinct, and misses further points near the edges by about 1 meV.", "Each mass is that of one parabolic band with as many electrons and the same conductivity or Seebeck coefficient.", "The values without an axis are for grains of all orientations side by side.", "While one sign of carrier conducts, the coefficient depends on how the relaxation time changes with energy, and not on its length. The second set of values has scattering in proportion to the density of states, which in doped crystals missed measurements by more, nearly always falling short, and sometimes had the wrong sign.", "The highest power factor is sought among the dopings of 10¹⁷ to 10²¹ per cm³ that give the coefficient the carriers' own sign, and leave the Fermi level within 0.5 eV of the gap.", "Doping only moves the Fermi level in the static crystal's bands, which is crude at 10²¹ per cm³. Phonon drag and polarons are left out, and whether the crystal can be so doped or so heated isn't calculated.", "The remaining notes are on the crystal's structure and ground state.", "Dy is calculated as trivalent, with its 4f electrons held in the core, so their moment and levels are left out. Its PAW file is pslibrary's, regenerated with an added f projector that was set by agreement with VASP.", "The gap in r²SCAN is typically 20 to 30% too narrow, by our tests.", "With spin–orbit coupling a gap in r²SCAN is usually too narrow, so it needn't be nearer the real one than the gap without.", "The ground state's values with spin–orbit coupling are our DFT code's without it, plus the changes that VASP finds in r²SCAN, since our DFT code can't add it with our PAW files that hold 4f electrons in the core."], "caution": "Some of these results are doubtful; see the notes after them.", "values": {"net_doping_per_cm3": [1e+18, 1e+19, 1e+20, 1e+21], "seebeck_coefficient_microvolt_per_K": {"300 K": [-316, -138, -36, null], "600 K": [-406, -216, -72, null], "900 K": [-461, -267, -104, null]}, "seebeck_coefficient_with_scattering_by_density_of_states_microvolt_per_K": {"300 K": [-266, -101, -16, null], "600 K": [-355, -168, -36, null], "900 K": [-406, -214, -59, null]}, "seebeck_coefficient_by_axis_microvolt_per_K": {"a": {"300 K": [-316, -138, -37, null], "600 K": [-407, -216, -74, null], "900 K": [-462, -268, -107, null]}, "c": {"300 K": [-315, -138, -33, null], "600 K": [-404, -213, -62, null], "900 K": [-453, -258, -87, null]}}, "conductivity_over_relaxation_time_1e18_per_ohm_m_s": {"300 K": [0.12, 1.2, 10, null], "600 K": [0.11, 1.1, 10, null], "900 K": [0.11, 1.1, 9.7, null]}, "conductivity_over_relaxation_time_by_axis_1e18_per_ohm_m_s": {"a": {"300 K": [0.15, 1.5, 13, null], "600 K": [0.14, 1.4, 13, null], "900 K": [0.14, 1.4, 12, null]}, "c": {"300 K": [0.058, 0.57, 4.8, null], "600 K": [0.056, 0.55, 4.5, null], "900 K": [0.052, 0.51, 4.2, null]}}, "fermi_level_above_the_conduction_band_bottom_eV": {"300 K": [-0.03, 0.06, 0.29, null], "600 K": [-0.11, 0.02, 0.28, null], "900 K": [-0.22, -0.03, 0.26, null]}, "conductivity_mass_in_electron_masses": {"300 K": [0.24, 0.24, 0.28, null], "600 K": [0.25, 0.25, 0.28, null], "900 K": [0.26, 0.26, 0.29, null]}, "seebeck_mass_in_electron_masses": {"300 K": [0.25, 0.25, 0.26, null], "600 K": [0.25, 0.26, 0.27, null], "900 K": [0.26, 0.26, 0.27, null]}, "highest_power_factor_over_relaxation_time_1e10_W_per_m_K2_s": {"300 K": 2.2, "600 K": 6.1, "900 K": 11}, "doping_at_that_power_factor_per_cm3": {"300 K": 1e+19, "600 K": 3e+19, "900 K": 6e+19}, "seebeck_coefficient_at_that_power_factor_microvolt_per_K": {"300 K": -131, "600 K": -135, "900 K": -138}}, "structure": {"cell": {"a": 3.907, "c": 9.677}, "sites": [["Dy", "1a", 0, 0, 0], ["Bi", "2h", 0.5, 0.5, 0.2543], ["O", "4i", 0, 0.5, 0.1414], ["I", "1b", 0, 0, 0.5]], "relaxed_in": "r²SCAN", "starting_structure": "a measured one from the Crystallography Open Database"}, "ground_state": {"method": "r²SCAN", "program": "our DFT code", "energy_above_hull_meV_per_atom": 0, "magnetic_order_without_4f_moments": "none"}, "notes_on_the_results": {"notes": ["The bands are r²SCAN's, corrected by a fit to HSE06's own levels at 58 k-points. Near the edges the fit misses a point that is left out of it by about 1 meV, on average.", "The bands have a gap of 2.17 eV, against a gap of 1.76 eV in r²SCAN. The 4f electrons of Dy are held in the core. That leaves out their moments, which would scatter the carriers, and their levels, which may lie in the gap and trap them.", "Within 0.3 eV of their bottom, the conduction bands have minima at Γ (one valley).", "These bands leave out spin–orbit coupling, which our DFT code can't give with the PAW files that we made to hold 4f in the core. It would change the coefficient wherever it splits or moves a band's edge. In VASP's r²SCAN, the bands have a gap of 1.39 eV with it, and a gap of 1.75 eV without.", "A null Seebeck coefficient at one doping is where the Fermi level would lie over 0.5 eV beyond the gap, which wasn't calculated.", "The remaining notes are on the crystal's structure and ground state.", "The ground state's band edges weren't searched for again with spin–orbit coupling, so its gap with that may be too wide."]}, "run_times": {"this_property": ["Our DFT code, r²SCAN single point with band energies, 7 runs (8 atoms, 64 k-points): from 4 s (bands at 10 k-points) to 12 s (bands at 124 k-points) on 4 vCPUs (Intel Xeon), summing to 49 s.", "Gaussian-process model of a hybrid's correction to the bands, 3 runs: 1 s each on 4 vCPUs (AMD EPYC), summing to 3 s.", "Our DFT code, HSE06 single point with band energies, 2 runs (8 atoms, 36 k-points, light settings): 51 s (bands at 20 k-points) and 99 s (bands at 28 k-points) on 16 vCPUs (AMD EPYC).", "BoltzTraP2, band interpolation and Boltzmann transport (8 atoms, 4 bands, 252 irreducible k-points): 10 s on 4 vCPUs (AMD EPYC).", "BoltzTraP2, band interpolation and search for valleys (8 atoms, 4 bands, 252 irreducible k-points): 8 s on 4 vCPUs (AMD EPYC).", "Together these used 45 vCPU-minutes."]}}